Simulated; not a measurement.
{"formula": "InAlTe3", "space_group": "Cc", "property": "point defect", "of": {"defect": "Fe on In's site"}, "method": {"name": "HSE06 supercell at one k-point, with the atoms held where r²SCAN+rVV10 left them after a search in PBEsol, and corrected for its size", "program": "VASP 6.6.1, with our DFT code for the band gap and the permittivities, and pydefect 0.10.1 for the correction", "known_error": "Twelve levels of V to Ni in five semiconductors, none an oxide or halide, lay 0.2 eV too near the valence band on average and up to 0.75."}, "notes": ["Charges from +1 to −3 were calculated, in a supercell of 50 atoms whose images lie 11.8 Å apart. There, at one mean-value k-point, away from Γ, VASP relaxed 26 defect structures with PBEsol, and then, with r²SCAN+rVV10, the best at each charge that the defect held. A relaxation stops, often at its first step in the second functional, once it is predicted to gain under 4 meV more in the first or 8 meV in the second, and that gain is counted. One that runs out of steps may have up to 50 meV left. The size correction (after Kumagai and Oba) uses a static permittivity of 10.4 to 13.3 by axis.", "Where Fe has a partly filled d or f shell, its levels are less sure, since its structures and spins come from semilocal functionals, and a hybrid too can misplace such a shell.", "Only the nearest neighbours are listed, so longer bonds may be left out.", "The remaining notes are on the crystal's structure and ground state.", "The gap in r²SCAN+rVV10 is typically 20 to 30% too narrow, by our tests.", "With spin–orbit coupling a gap in r²SCAN+rVV10 is usually too narrow, so it needn't be nearer the real one than the gap without."], "structure": {"cell": {"a": 7.405, "b": 13.027, "c": 7.349, "beta": 106.73}, "sites": [["In", "4a", 0, 0.2481, 0], ["Al", "4a", 0.0296, 0.4167, 0.5079], ["Te", "4a", 0.3629, 0.0712, 0.6335], ["Te", "4a", 0.3873, 0.4259, 0.6466], ["Te", "4a", 0.4001, 0.2603, 0.0996]], "relaxed_in": "r²SCAN+rVV10", "starting_structure": "a calculated one, made by putting other elements into a structure from the Materials Project or the Crystallography Open Database and relaxing it with the learned potential PET-OMat"}, "values": {"host_band_gap_eV": 1.6, "stable_charges": [0, -1], "transition_levels": [{"charges": "0/-1", "above_valence_band_eV": 0.24, "below_conduction_band_eV": 1.36}]}, "ground_state": {"method": "r²SCAN+rVV10", "program": "our DFT code", "energy_above_hull_meV_per_atom": 0, "magnetic_order": "none"}, "notes_on_the_results": {"notes": ["VASP then ran HSE06 on three of the defect's structures and on the perfect cell, with the atoms held. Those are the states that were stable in r²SCAN or might become so, with any other spin that lay lowest in PBEsol but that neither of the two could hold, and the hybrid hasn't tested any other charge. The valence-band top is the perfect cell's highest level, moved by r²SCAN's step from its k-point to the true top, and the gap of 1.6 eV is HSE06's by our DFT code. These values leave out spin–orbit coupling, which narrows the ground state's gap by 0.14 eV.", "As the Fermi level rises through the gap, the defect's charge goes from 0 to −1. (0/−1) lies 0.24 eV above the valence-band top and 1.36 eV below the conduction-band bottom. No positive state was found to be stable in the gap.", "Counting from the valence-band top, the study from r²SCAN+rVV10's energies, in the same gap, has (0/−1) at 0.62 eV.", "At a charge of −1, with four unpaired electrons and 96% of the atoms' spin on one Fe, it has 4 Te at 2.57 to 2.66 Å, where In had 4 Te at 2.74 to 2.85 Å. At a charge of 0, with five unpaired electrons and 85% of the atoms' spin on one Fe, it has 4 Te at 2.53 to 2.65 Å, where In had 4 Te at 2.74 to 2.85 Å."]}, "run_times": {"this_property": ["Our DFT code, r²SCAN single point, 2 runs (10 atoms): 8 s (3×3×3 k-mesh) and 29 s (5×5×5 k-mesh) on 4 vCPUs (Intel Xeon 6975P-C).", "Our DFT code, r²SCAN single point with band energies, 2 runs (10 atoms, 3×3×3 k-mesh): 10 s (bands at 26 k-points) and 93 s (bands at 79 k-points) on 4 vCPUs (AMD EPYC).", "Our DFT code, r²SCAN single point with band energies (10 atoms, 3×3×3 k-mesh, bands at 17 k-points): 6 s on 16 vCPUs (Intel Xeon).", "Our DFT code, HSE06 single point with band energies (10 atoms, 45 k-points, bands at 4 k-points): 2.6 min on 16 vCPUs (AMD EPYC).", "Our DFT code, r²SCAN single point with band energies (10 atoms, 4×4×4 k-mesh, bands at 4 k-points): 19 s on 4 vCPUs (AMD EPYC).", "Our DFT code, r²SCAN DFPT Γ-point phonons, permittivity and Born charges with their ground state (10 atoms, 45 k-points, 5×5×5 k-mesh for the density and further k-points of its own for the field's response): 2.6 min on 16 vCPUs (AMD EPYC).", "pydefect, finite-size charge corrections, 28 runs: 2 to 3 s each on 4 vCPUs (AMD EPYC), summing to 78 s.", "Its runs, timed or not, include those on the perfect crystal, and the semilocal search for the defect's structures."]}}